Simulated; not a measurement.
{"formula": "K2NaH3", "space_group": "P-3m1", "property": "spin–orbit splittings at the band edges", "method": {"name": "r²SCAN with spin–orbit coupling", "program": "dft", "known_error": "In our tests on 11 semiconductors with no atom heavier than tellurium, r²SCAN's split-off energies were typically 5% under the measured ones (in Carrier and Wei, arXiv:cond-mat/0403409), while its gaps are usually too narrow, and its spin splittings have had only one test against measurement (Sakano et al., arXiv:1205.3005)."}, "notes": ["The bands, and so the gap, were made self-consistent with spin–orbit coupling, with no atom moved.", "The crystal has an inversion, which with time reversal keeps every level twofold, so no band's spins are split.", "The remaining notes are on the crystal's structure and ground state.", "The gap in r²SCAN is typically 20 to 30% too narrow, by our tests."], "values": {"r²SCAN_gap_without_the_coupling_eV": 3.88, "r²SCAN_gap_with_the_coupling_eV": 3.88, "valence_top_at": "M", "conduction_bottom_at": "L", "valence_spin_splitting_meV": 0, "valence_spin_splitting_coefficient_α_eV_Å": 0, "conduction_spin_splitting_meV": 0, "conduction_spin_splitting_coefficient_α_eV_Å": 0}, "structure": {"cell": {"a": 3.788, "c": 9.41}, "sites": [["K", "2d", "1/3", "2/3", 0.3217], ["Na", "1a", 0, 0, 0], ["H", "1b", 0, 0, 0.5], ["H", "2d", "1/3", "2/3", 0.8582]], "relaxed_in": "r²SCAN", "starting_structure": "a calculated one from the Open Quantum Materials Database"}, "ground_state": {"method": "r²SCAN", "program": "dft", "energy_above_hull_meV_per_atom": 31, "magnetic_order": "none"}, "notes_on_the_results": {"notes": ["Without the coupling, neither edge is a threefold level that lies clear of the other bands, so no split-off energy is given."]}, "run_times": {"this_property": ["r²SCAN+SOC single point with band energies (6 atoms, 72 k-points, with a search for the band edges over many further k-points): 7 s on 16 vCPUs (Intel Xeon)."]}}